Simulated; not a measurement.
{"formula": "Cu2CdSiTe2Se2", "space_group": "Fmm2", "property": "band gap's change with temperature", "method": {"name": "the non-adiabatic theory of Allen, Heine and Cardona, with r²SCAN's electrons and harmonic phonons from displaced atoms in a supercell, and a learned potential's thermal expansion", "program": "VASP 6.6.1, with our DFT code for the Born charges, the electronic permittivity and the expansion's effect on the gap; UPET 0.3.1 for the learned potentials; phonopy 4.13.0 to test the phonons; and our own scripts for the force constants, the longest polar waves, Fröhlich's estimate and the expansion", "known_error": "In our tests on tetrahedral group IV, III–V and II–VI semiconductors, 12 slopes near 300 K were typically 12% off measurement, mostly too gentle, and 15 zero-point shifts 40% off (most against the values in Miglio et al., arXiv:2011.12765), mostly too large in size, but other crystals may err far more: in LiH the method missed nearly all of the gap's measured fall from 0 to 300 K."}, "notes": ["Each shift, and each change of the cell, is from the static crystal, whose atoms are at rest. A band edge's shift is positive upward in energy. The edges' wave vectors are the ground state's, and a real or warm crystal may order its valleys otherwise. Excitons, spin–orbit coupling and the phonons' anharmonicity are left out.", "The thermal expansion is by the quasi-harmonic approximation to first order, in the learned potential PET-OMAD, on a structure that the potential relaxed and DFT didn't. Its strains are put on the cell that is given, and DFT gives their effect on the gap.", "Such potentials' expansions are typically 10 to 20% off measurement, and sometimes far more, and they often err on which axis expands more.", "The phonons were calculated in one supercell, of 64 atoms and with one wave vector for its electrons, and interpolated to a mesh of 16×16×16, with a correction for longer polar waves.", "The interpolation has the atoms' dipoles but not their quadrupoles, which overstates the piezoelectric coupling to sound, and can steepen the gap's fall by a few hundredths of a meV/K.", "With Te, spin–orbit coupling can change an edge and its shift.", "The vibrations are calculated without rVV10, in the cell that was relaxed with it.", "The real gap of some compounds of Cu widens with warming. If this is such a crystal, even the slope's sign may be wrong. After our tests, and with our DFT code, this method gave PbTe +0.03 meV/K in all and −0.08 at a fixed lattice, against a measured +0.3 to +0.5 (quoted in arXiv:1809.02643).", "Fröhlich's binding, αħω, is what the field of the polar phonons alone would give a carrier at its band edge, and is only for comparison. Its mass is the square of the mean of √m over directions and over the edge's bands, a polar phonon's energy from the edge.", "The gap at 300 K is the ground state's gap without spin–orbit coupling plus the shift, so it has that gap's error.", "The remaining notes are on the crystal's structure and ground state.", "r²SCAN+rVV10 puts Cu's and Ag's filled d levels too high, so such a compound's gap is typically 0.6 to 1.1 eV too narrow, and can close."], "caution": "Some of these results are doubtful; see the notes after them.", "values": {"slope_at_300_K_meV_per_K": -0.21, "zero_point_shift_meV": -40, "shift_at_300_K_meV": -82, "change_from_0_to_300_K_meV": -42, "band_gap_at_300_K_in_r²SCAN+rVV10_eV": 0.49, "by_vibrations_at_a_fixed_lattice": {"slope_at_300_K_meV_per_K": -0.15, "zero_point_shift_meV": -28, "shift_at_300_K_meV": -60}, "by_thermal_expansion": {"slope_at_300_K_meV_per_K": -0.06, "zero_point_shift_meV": -12, "shift_at_300_K_meV": -21}, "valence_edge_at_a_fixed_lattice": {"at": "Γ", "slope_at_300_K_meV_per_K": 0.02, "zero_point_shift_meV": 10, "shift_at_300_K_meV": 13}, "conduction_edge_at_a_fixed_lattice": {"at": "Γ", "slope_at_300_K_meV_per_K": -0.13, "zero_point_shift_meV": -18, "shift_at_300_K_meV": -47}, "frohlich_coupling": {"hole": 0.37, "electron": 0.18}, "frohlich_binding_meV": {"hole": 8, "electron": 4}, "frohlich_mass_m_e": {"hole": 0.53, "electron": 0.11}, "mean_electronic_permittivity": 9.7, "mean_static_permittivity": 12.1, "mean_polar_phonon_meV": 22, "mean_phonon_meV": 19, "rms_displacement_along_one_axis_pm": {"Si": {"0 K": 4.9, "300 K": 9.7}, "Cu": {"0 K": 5.4, "300 K": 13.6}, "Se": {"0 K": 4.3, "300 K": 10.6}, "Cd": {"0 K": 4.7, "300 K": 13.6}, "Te": {"0 K": 3.9, "300 K": 10.6}}, "volume_change_in_a_learned_potential_percent": {"0 K": 0.41, "300 K": 0.7}, "axes_change_at_300_K_in_a_learned_potential_percent": {"a": 0.36, "b": 0.3, "c": 0.04}}, "structure": {"cell": {"a": 8.347, "b": 8.419, "c": 11.27}, "sites": [["Cu", "8b", 0.25, 0.25, 0], ["Cd", "4a", 0, 0, 0.2271], ["Si", "4a", 0, 0, 0.7296], ["Te", "8c", 0, 0.2308, 0.8715], ["Se", "8d", 0.2215, 0, 0.6047]], "relaxed_in": "r²SCAN+rVV10", "starting_structure": "a calculated one from the Open Quantum Materials Database"}, "ground_state": {"method": "r²SCAN+rVV10", "program": "our DFT code", "energy_above_hull_meV_per_atom": 32, "band_gap_eV": 0.58, "band_gap_with_spin_orbit_eV": 0.49, "magnetic_order": "none"}, "notes_on_the_results": {"notes": ["A second learned potential, PET-MAD, gives its own expansion, likewise of a structure that it relaxed, which moves the gap by −13 meV at 0 K and −30 meV at 300 K, with a slope of −0.085 meV/K.", "Halving that mesh moves the shifts at 0 and 300 K by 6 and 1 meV, and the slope by 0.02 meV/K.", "Another valley lies close to the conduction edge, and may shift differently.", "In VASP's runs for the vibrations, the gap between the wave vectors of the ground state's edges is 0.60 eV before any shift."]}, "run_times": {"this_property": ["Our DFT code, r²SCAN single point (8 atoms, 200 k-points): 22 s on 4 vCPUs (AMD EPYC).", "Our DFT code, r²SCAN DFPT permittivity and Born charges with their ground state (8 atoms, 200 k-points, further k-points of its own for the field's response): 70 s on 16 vCPUs (AMD EPYC).", "The learned potential PET-OMAD, relaxation, and quasi-harmonic phonons in supercells (8-atom unit cell): 81 s on 4 vCPUs (Intel Xeon).", "Our DFT code, r²SCAN+rVV10 single point, 7 runs (8 atoms, 200 k-points): 11 to 58 s each on 4 vCPUs, summing to 3.3 min.", "Our DFT code, r²SCAN+rVV10 single point with band energies, 7 runs (8 atoms, 128 k-points, bands at 33 k-points): 22 to 39 s each on 4 vCPUs (Intel Xeon), summing to 3.2 min.", "The learned potential PET-MAD, relaxation, and quasi-harmonic phonons in supercells (8-atom unit cell): 2.0 min on 4 vCPUs (Intel Xeon).", "Our DFT code, r²SCAN+rVV10 single point with band energies, 3 runs (8 atoms, 128 k-points, bands at 4 k-points): 14 to 19 s each on 4 vCPUs (AMD EPYC), summing to 48 s."]}}